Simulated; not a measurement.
{"formula": "Sr5Al2Bi", "space_group": "I4/mcm", "property": "magnetic ground state among collinear orders", "method": {"name": "r²SCAN", "program": "dft", "known_error": "On metals with no moment on V to Ni or in an f shell in our tests, it told rightly whether a magnet has a net moment or is an antiferromagnet in 4 of 7, gave moments to 7 of 18 that have no magnetic order, and made weak magnets' moments several times too large. Its competing phases and elements may have used any of our builds. Put on one zero, their energies agreed within 0.13 meV per atom in nine of ten, but about one magnetic run in fifty ended in another state."}, "notes": ["The moments are spins alone, and a site's is that within a sphere whose radius is about 0.4 of its atom's shortest bond.", "A label such as Sr1 counts that element's sites, in the structure's order.", "The values with spin–orbit coupling rest on a further run, with no atom moved and the spins started along c. All the others leave it out.", "The polarisation is averaged over about 0.1 eV."], "caution": "Some of these results are doubtful; see the notes after them.", "values": {"magnetic_order": "ferromagnetic", "kind_of_order_is_decided_in_this_method": false, "net_moment_μB_per_formula_unit": 2.27, "magnetisation_T": 0.089, "site_moments_μB": {"Sr1": 0.08, "Sr2": 0.09, "Al": 0.09, "Bi": 0.05}, "spin_polarisation_at_fermi_level_percent": 44, "with_spin_orbit": {"net_spin_moment_μB_per_formula_unit": 2.22}, "without_it_on_the_same_k_points": {"net_spin_moment_μB_per_formula_unit": 2.23}, "list_of_orders": [{"order": "parallel spins", "energy_meV_per_magnetic_atom": 0}, {"order": "no moments", "energy_meV_per_magnetic_atom": 17.5}]}, "structure": {"cell": {"a": 8.696, "c": 15.819}, "sites": [["Sr", "4c", 0, 0, 0], ["Sr", "16l", 0.1752, 0.6752, 0.1411], ["Al", "8h", 0.3924, 0.8924, 0], ["Bi", "4a", 0, 0, 0.25]], "relaxed_in": "r²SCAN", "starting_structure": "a calculated one from the Alexandria database"}, "ground_state": {"method": "r²SCAN", "program": "dft", "energy_above_hull_meV_per_atom": 26}, "notes_on_the_results": {"notes": ["By their coarse meshes of k-points, the list's energies can be several meV off.", "The magnetic order is undecided, since the lowest states are too close to rank with confidence. One of them has a net moment of 0.9 μB per formula unit, and the values are for another. DFT often gives a metal weak moments that the real one lacks, so this one's may not be real.", "This is the lowest state found from seven collinear starts. The list's distances and energies, per Sr or Al or Bi atom, are from rougher runs with fewer k-points, on the structure relaxed from parallel spins. With the two compared states relaxed and with the full k-points, the best other state lies 17.4 meV per Sr or Al or Bi atom higher. Most of the moment lies outside the spheres of the atoms that count as magnetic, so these energies aren't couplings between those atoms' spins. One rougher run, whose opposed spins are slight within the atomic spheres, ended 7.6 meV per Sr or Al or Bi atom above parallel spins, and isn't counted among the other states. So parallel spins may lead by less or not at all."]}}